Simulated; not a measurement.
{"material": "amorphous Ge₂₃In₇S₄₀Se₃₀", "family": "selector and phase-change alloys", "design": {"base": "S", "second": "In", "second_percent": 7, "third": "Se", "third_percent": 30, "fourth": "Ge", "fourth_percent": 23}, "nominal_atomic_percent": {"Ge": 23.0, "In": 7.0, "S": 40.0, "Se": 30.0}, "method": "A learned potential (a NEP) cooled 6 melts of about 100 atoms (starting temperature 1200 K) at 0.7 K/ps, under 0.3 GPa, and another, PET-MAD, annealed them. r²SCAN+rVV10 then relaxed each glass's atoms and volume at 0 K. The melts were cooled under a load, which was chosen to bring six trial glasses near their measured densities. So fast a quench leaves more disorder than a real glass has, and the composition may really crystallise or unmix. VASP then calculated the cells in r²SCAN+rVV10 at one k-point, without spin. A cell counts as relaxed if no force is over 0.15 eV/Å. A learned potential proposes how the ions follow a strain or a field, and directions in which it slides are pinned. That can leave one cell's modulus a fifth too high. The moduli are Voigt's averages, an upper bound. Neighbours are counted within 0.4 Å of the sum of their covalent radii but not across four-membered rings, and their means are over the atoms. The mean bond length averages each kind of bond's median. The formation energy is from the elements' crystals and molecules, whose runs had their own cutoff and k-meshes, with no correction. The electrons' responses are plain r²SCAN's. The spectrum is of independent electrons on a finer mesh, with the empty bands raised by HSE06's shift. Tauc's line is fitted where α is 100,000 to 400,000 per cm. The index is at 1550 nm, from that spectrum alone. The index leaves out the defects' absorption, below the Tauc gap or under 0.25 eV in r²SCAN. A nearly gapless cell's index can be a fifth from the others'.", "check_against_measurements": {"summary": "Against measurements on chalcogenide films and glasses, this method's mean error, and its root-mean-square error in a change, were: density 3% low and 4% (32 cases, and 1 with no value); Young's modulus 14% low and 20% (32 cases); index 7% high and 11% (18 cases); dielectric constant κ 4% high and 24% (8 cases, and 2 with no value); Tauc gap 22% low and 29% (27 cases). Over amorphous materials of all sorts, they were 1% high and 2% for 50 bond lengths, and 1% high and 13% for 53 coordination numbers. Between like materials the Tauc gap did no better than predicting no change. There were too few cases to judge dielectric constant κ. No formation energy or thermal conductivity was compared.", "properties": {"density": {"bar": "met", "least_change_taken_as_resolved": "10%"}, "Young's modulus": {"bar": "missed, with an error in a change of 20%, against a bar of 13% and 44% for predicting no change", "least_change_taken_as_resolved": "22%"}, "refractive index": {"bar": "missed, with an error in a change of 11%, against a bar of 3.5% and 22% for predicting no change", "least_change_taken_as_resolved": "13%"}, "mean bond length": {"bar": "missed, with an error in a change of 2.7% among films, against a bar of 2% and 22% for predicting no change", "least_change_taken_as_resolved": "4%"}, "mean coordination number": {"bar": "missed, with an error in a change of 13% (15% among films), against a bar of 10% and 69% for predicting no change", "least_change_taken_as_resolved": "17%"}}, "failed": {"Tauc gap, between like materials": "an error in a change of 29%, against a bar of 9% and 24% for predicting no change"}}, "remarks": ["Tauc's line is fitted to the cells' mean r²SCAN spectrum of independent electrons, raised by that much, where α is 100,000 to 400,000 cm⁻¹."], "density_g_per_cm3": {"mean": 3.578, "standard_error": 0.055, "cells": 6}, "youngs_modulus_gpa": {"mean": 18.428, "standard_error": 0.91, "cells": 6}, "refractive_index": {"mean": 2.286, "standard_error": 0.026, "cells": 4}, "static_dielectric_constant": {"mean": 8.39, "standard_error": 0.169, "cells": 3}, "tauc_gap_ev": {"mean": 2.048, "standard_error": 0.083, "cells": 4}, "mean_coordination": {"mean": 2.693, "standard_error": 0.013, "cells": 6}, "mean_bond_length_angstrom": {"mean": 2.352, "standard_error": 0.003, "cells": 6}, "formation_energy_ev_per_atom": {"mean": -0.262, "standard_error": 0.009, "cells": 6}, "reuss_lower_bound_on_youngs_modulus_gpa": 15.83, "neighbours": {"Ge": {"S": {"number": 2.442, "median_distance_angstrom": 2.238}, "Se": {"number": 1.558, "median_distance_angstrom": 2.378}}, "In": {"S": {"number": 2.5, "median_distance_angstrom": 2.543}, "Se": {"number": 1.762, "median_distance_angstrom": 2.651}}, "S": {"Ge": {"number": 1.404, "median_distance_angstrom": 2.238}, "In": {"number": 0.438, "median_distance_angstrom": 2.543}, "S": {"number": 0.1, "median_distance_angstrom": 2.06}, "Se": {"number": 0.158, "median_distance_angstrom": 2.21}}, "Se": {"Ge": {"number": 1.194, "median_distance_angstrom": 2.378}, "In": {"number": 0.411, "median_distance_angstrom": 2.651}, "S": {"number": 0.211, "median_distance_angstrom": 2.21}, "Se": {"number": 0.3, "median_distance_angstrom": 2.344}}}, "spectrum": {"note": "Near and below the gap it includes the defect states that so fast a quench leaves.", "photon_energy_ev": [1.0, 1.5, 2.0, 2.5, 3.0, 3.5, 4.0, 4.5, 5.0], "epsilon_2": [0.475, 0.364, 0.24, 0.601, 2.071, 3.669, 4.747, 4.762, 5.059]}, "notes_on_the_results": {"remarks": ["Cell 3 gave no response to a field. Its gap in r²SCAN is under 0.25 eV, which is too narrow for a finite field.", "HSE06's highest filled and lowest empty levels at Γ, which may be a defect's, lie 0.94, 2.07, 0.20, 2.25 eV apart in the cells. It puts the six levels on each side of the gap 0.62 eV further apart, on average, than r²SCAN does.", "The cells' own indices are 2.227, 2.255, 2.337, 2.323, and those cells' mean density is 3.555 g/cm³."]}, "run_times": ["melt and quench on a learned NEP in LAMMPS, and an anneal on PET-MAD-S 1.6, 6 runs (99 to 101 atoms): 728 to 849 s each on 4 vCPUs (Intel Xeon).", "r²SCAN+rVV10 relaxation in VASP, 6 runs (99 to 101 atoms): 244 to 12,829 s each on 16 vCPUs (AMD EPYC, Intel Xeon).", "r²SCAN response to a field in VASP, 3 runs (99 to 101 atoms): 1,960 to 2,627 s each on 16 vCPUs (AMD EPYC).", "r²SCAN+rVV10 force constants in VASP, 3 runs (99 to 101 atoms): 409 to 1,166 s each on 16 vCPUs (AMD EPYC, Intel Xeon).", "r²SCAN+rVV10 elastic constants in VASP, 6 runs (99 to 101 atoms): 1,334 to 5,867 s each on 16 vCPUs (AMD EPYC).", "HSE06 levels in VASP, 4 runs (99 to 101 atoms): 189 to 2,837 s each on 16 vCPUs (AMD EPYC).", "r²SCAN optical spectrum in VASP, 4 runs (99 to 101 atoms): 641 to 1,178 s each on 16 vCPUs (AMD EPYC).", "r²SCAN response to a field in VASP, with no result: 154 s on 16 vCPUs (AMD EPYC)."]}